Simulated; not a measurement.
{"conductor": "TaN (WC type)", "boundary": "(11-20) twin boundary", "disorientation_deg": 60, "series": ["The resistance of grain boundaries in TaN (WC type): twins by 180° on planes through [1-100]", "The resistance of grain boundaries in TaN (WC type): twins by 180° about the boundary's normal", "The resistance of the (11-20) twin boundary in WC type conductors"], "method": "Landauer transmission at zero bias between two semi-infinite perfect crystals, from plane-wave PAW DFT in our DFT code, in r²SCAN, PBEsol, LAK (the meta-GGA of Lebeda, Aschebrock and Kümmel) and PBEsol+SOC (with spin–orbit coupling), all on one structure. The junction's potential comes from a slab of 96 atoms, with about 25 Å or more of each crystal, k-points that span 57 Å or more, Fermi–Dirac occupations at 300 K and no search for lower electronic states. Each crystal's potential comes from a bulk run of its own. The plane waves fade out smoothly around 510 eV in r²SCAN, 480 eV in PBEsol, 570 eV in LAK and 480 eV in PBEsol+SOC. The conductance per area, G, is averaged over the electrons' energies at 300 K, with the atoms at rest, and is summed over 778 inequivalent k-points in r²SCAN, which the program refined. With G₁ and G₂ the perfect crystals' ballistic conductances, the specific resistance is 1/G − (1/G₁ + 1/G₂)/2, a formula that takes the arriving electrons' directions to be randomised. 1 fΩ m² is 10⁻¹⁵ Ω m². In r²SCAN, PBEsol, LAK and PBEsol+SOC we left out the program's second self-consistent run, at 300 K and on refined k-points.", "structure_found_by": "The clean boundary is flat, ordered and at 0 K. 2,345 trials on interatomic potentials, ranked by the learned potential PET-MAD, proposed its forms, at the crystal's own composition. r²SCAN relaxed the best in a periodic bicrystal, whose boundaries are about 15 Å apart, and this is the lowest that ended soundly, or the simplest that ties with it. It was then set between two perfect crystals at r²SCAN's lattice, which were held at the offset of that bicrystal's grains, and r²SCAN relaxed the 21 Å between them again, in a slab with about 7 Å or more of each.", "tests": "On 15 ordered grain boundaries in 11 conductors, 25 Å of each crystal in the slab changed the resistance by at most 0.5%. Relaxing a region about 10 Å thicker around each of those boundaries changed its resistance by at most 2%. As a second code, SIESTA with TBtrans repeated 200 of our smaller ordered boundaries in PBEsol, on the same structures and by the same formula. Of those, 95 had a guest, and 183 were drawn at random. It gave no result on 2 more. Our DFT code's whole resistance differed from SIESTA's by a median 1.3%, and by at most 20%.", "lab_check": "We found no usable measurement of the resistance of a boundary or fault in such a compound. On elemental metals' clean boundaries this method missed its lab check, as in earlier studies, since real polycrystals resisted up to several times as much.", "doubts": ["Some of these results are doubtful; see the notes after them."], "results": {"r²SCAN": {"specific_resistance_fOhm_m2": 228, "conductance_per_fOhm_m2": 0.003892, "perfect_crystal's_ballistic_conductance_per_fOhm_m2": 0.0348, "percent_of_channels_reflected": 88.8, "program's_estimate_of_the_k_sum's_error_in_the_conductance_percent": 1.0}, "PBEsol": {"specific_resistance_fOhm_m2": 111, "conductance_per_fOhm_m2": 0.007543, "perfect_crystal's_ballistic_conductance_per_fOhm_m2": 0.0454, "percent_of_channels_reflected": 83.4, "program's_estimate_of_the_k_sum's_error_in_the_conductance_percent": 0.9}, "LAK": {"specific_resistance_fOhm_m2": 312, "conductance_per_fOhm_m2": 0.002882, "perfect_crystal's_ballistic_conductance_per_fOhm_m2": 0.0288, "percent_of_channels_reflected": 90.0, "program's_estimate_of_the_k_sum's_error_in_the_conductance_percent": 1.0}, "PBEsol+SOC": {"specific_resistance_fOhm_m2": 321, "conductance_per_fOhm_m2": 0.002638, "perfect_crystal's_ballistic_conductance_per_fOhm_m2": 0.0173, "percent_of_channels_reflected": 84.8, "program's_estimate_of_the_k_sum's_error_in_the_conductance_percent": 1.0}}, "range_across_methods_as_percent_of_their_mean": 86.7, "resistivity_that_one_such_boundary_across_a_line_every_10_nm_would_add_uOhm_cm": {"r²SCAN": 2280, "PBEsol": 1110, "LAK": 3120, "PBEsol+SOC": 3210}, "copper_calculated_likewise": {"boundary": "Σ5 (210)[001] symmetric tilt boundary", "specific_resistance_fOhm_m2": {"r²SCAN": 0.142, "PBEsol": 0.14, "LAK": 0.146}, "this_boundary's_over_that": {"r²SCAN": 1600, "PBEsol": 790, "LAK": 2100}}, "the_boundary": {"about": "In r²SCAN, for the clean boundary in the periodic bicrystal. A bond joins unlike atoms within 2.78 Å. An atom is disturbed if its neighbours lie, as a root mean square, over a tenth of the shortest bond from their places in either grain.", "lattice_constants_A": [2.937, 2.937, 2.885], "energy_J_m2": 0.938, "excess_volume_A3_per_A2": 0.11, "repeat's_area_A2": 14.7, "the_boundary's_plane_is": "no mirror or glide plane", "disturbed_atoms_per_nm2": 54.5, "net_bonds_missing_per_nm2": 13.6, "shortest_distances_A": {"bicrystal": {"N–N": 2.56, "N–Ta": 2.09, "Ta–Ta": 2.88}, "bulk": {"N–N": 2.88, "N–Ta": 2.23, "Ta–Ta": 2.88}}}, "its_electrons": {"method": "r²SCAN", "percent_reflected_at_0.15_eV_below_the_Fermi_level_at_it_and_0.15_eV_above": [86, 90, 86], "least_and_most_Bader_charge_e": {"between_the_crystals": {"N": [-1.68, -1.63], "Ta": [1.47, 1.84]}, "in_the_lower_crystal": {"N": -1.66, "Ta": 1.66}}}, "structure": {"repeat_in_the_plane_A": [[5.0862, 0.0, 0.0], [0.0, 2.8847, 0.0]], "lower_crystal": {"fills_the_heights_below_A": 4.461, "vectors_A": [[0.0, -2.8847, 0.0], [5.0862, 0.0, 0.0], [-2.5431, 0.0, 1.4683]], "atoms_A": [["Ta", 0.087, 2.164, 5.195], ["N", 0.935, 0.721, 6.664]]}, "atoms_between_A": [["N", 3.478, 0.721, 5.196], ["Ta", 0.087, 2.164, 5.196], ["N", 0.935, 0.721, 6.665], ["Ta", 2.63, 2.164, 6.663], ["N", 3.48, 0.721, 8.13], ["Ta", 0.089, 2.164, 8.131], ["N", 0.938, 0.721, 9.599], ["Ta", 2.633, 2.164, 9.6], ["N", 3.48, 0.721, 11.051], ["Ta", 0.093, 2.164, 11.061], ["N", 0.934, 0.721, 12.554], ["Ta", 2.649, 2.164, 12.56], ["N", 3.559, 0.721, 13.771], ["Ta", 0.066, 2.164, 14.027], ["Ta", 2.477, 0.721, 15.565], ["N", 4.07, 2.164, 15.821], ["Ta", 4.98, 0.721, 17.031], ["N", 1.609, 2.164, 17.037], ["Ta", 2.45, 0.721, 18.53], ["N", 4.149, 2.164, 18.54], ["Ta", 4.997, 0.721, 19.992], ["N", 1.605, 2.164, 19.992], ["Ta", 2.455, 0.721, 21.46], ["N", 4.15, 2.164, 21.461], ["N", 1.608, 2.164, 22.927], ["Ta", 4.999, 0.721, 22.928], ["N", 4.152, 2.164, 24.395], ["Ta", 2.456, 0.721, 24.396]], "upper_crystal": {"fills_the_heights_above_A": 25.13, "vectors_A": [[0.0, 2.8847, 0.0], [-5.0862, 0.0, 0.0], [2.5431, 0.0, 1.4683]], "atoms_A": [["Ta", 4.999, 0.721, 19.991], ["N", 4.152, 2.164, 21.459]]}}, "notes_on_the_results": {"doubts": ["In r²SCAN, PBEsol, LAK and PBEsol+SOC: a crystal has few channels. ", "In PBEsol+SOC: the program warned of cutoff below recommended."]}, "run_times": ["r²SCAN relaxation between two leads, in our DFT code (48 atoms): 88 s on 16 vCPUs (Intel Xeon 6975P-C).", "r²SCAN transmission in our DFT code (96 atoms): 1,007 s on 16 vCPUs (Intel Xeon 6975P-C).", "PBEsol transmission in our DFT code (96 atoms): 906 s on 16 vCPUs (Intel Xeon 6975P-C).", "LAK transmission in our DFT code (96 atoms): 1,161 s on 16 vCPUs (Intel Xeon 6975P-C).", "PBEsol+SOC transmission in our DFT code (96 atoms): 224 s on one H100."]}